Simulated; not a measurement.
{"property": "capture of carriers at a defect's level", "host": "diamond", "formula": "C", "space_group": "Fd-3m", "defect": "Mg on a site of C next to Si on a site of C", "symbol": "Mg_C–Si_C", "level": "(+1/0)", "series": ["Capture at the levels of Mg_C–Si_C in diamond", "Capture at the (+1/0) level of Mg_C in diamond, alone and with a neighbouring defect", "Capture at the (+1/0) level of Si_C in diamond, alone and with a neighbouring defect"], "method": "Every value is calculated by DFT, and not measured, in our plane-wave PAW DFT code. Each is under its method's name: the screened hybrid HSE06; DD-r²SCAN, which is r²SCAN with a share of 1/ε∞ = 0.173 of unscreened exact exchange; the middle-range hybrid HISS; or plain r²SCAN, whose gap is too narrow. The cell has 216 sites, on r²SCAN's lattice, with a shifted 2×2×2 k-mesh and smooth cutoffs centred on 390 eV (HSE06, DD-r²SCAN, HISS and r²SCAN). Each charge's start came from a search of many sites, shapes and spins in r²SCAN and HSE06, on an earlier build. HSE06 relaxed those starts. To find two states that a downhill path joins, one charge's structure is then given the other charge and relaxed. Each method relaxed both states at those spins, and followed each along the line through the minima, with closed shells kept unpolarised. Lower electronic states were searched for at both minima's structures, and not at the other points. The points take a looser SCF tolerance than the default, which moved a test's energy by under 0.2 meV. Where the carrier leaves its orbital on the defect, the difference of the two curves is extended as a straight line. Levels have Kumagai and Oba's correction (Phys. Rev. B 89, 195205), and count from that method's own band edges. Cross-sections follow Alkauskas, Yan and Van de Walle (Phys. Rev. B 90, 075202), on each method's anharmonic curves. All take HSE06's electron–phonon coupling with the bands within 26 meV of the edge, uncorrected for the cell's charge, and a point charge's Sommerfeld factor at HSE06's harmonic mean mass. That analysis is by our own code. There is no spin–orbit coupling, dispersion term, vibrational entropy or narrowing of the gap by vibrations.", "lab_check": {"result": "This kind missed most of the marks that were set before it was compared with measurements. Only its levels passed. The figures are HSE06's, mostly for Si, Ge and GaN, and no gate oxide or silicon nitride was checked.", "levels": "Passed in HSE06 and DD-r²SCAN, and missed in the other two. 55 of 57 were found, and missed by 0.13 eV on average (10% of the gap), and by up to 0.67. DD-r²SCAN's missed by 0.13, HISS's by 0.18 and r²SCAN's by 0.28. Differences within a host missed by 0.14 eV, which is 90% of their mean size, though those over 0.2 eV had the right sign in 93% of pairs. The only three in oxides (Ga₂O₃ and ZnO) were all about 0.4 eV too shallow (34 to 71% of their depth). HSE06's gaps of GaN and AlN are 8% too narrow, and the other hybrids' 5 to 16% too wide. Oxides' gaps may be further off.", "relaxation_energies": "Missed. 20 were too large by 0.17 eV on average (53% of the measured mean), as an offset and not a factor, and the other hybrids' were larger still. In GaN about 0.07 eV of that comes from how the measured ones are defined. Changes within a host were good to 28%, and those over 0.1 eV had the right sign in 96% of pairs. Ten phonon energies were 37% too low, largely as they leave out the ions beyond the cell.", "light": "Missed. All 16 energies were too low, by 0.45 eV on average (17%; DD-r²SCAN's missed by 12% and HISS's by 11%) and by up to 1.3 in ZnO, though changes over 0.2 eV within a host all had the right sign. Ten widths in GaN were within 11% on average, but their order was unreliable.", "cross_sections": "Missed badly. 30 of 44 got a value. The 16 that release under three times their relaxation energy were off by a median factor of 10, and by up to 10⁵. The other 14 were off by a median factor of about 6,000, and by up to 10¹⁰ or more, nearly all too low, as were all 7 at attractive centres.", "barriers": "Missed. The cross-sections' own had a value for only 11, which missed by 0.02 eV on average, or as much as their size. Of the 16 classical barriers on the curves, 8 were under 0.1 eV, and the rest were 0.12 to 2.3 eV. So a high barrier or a small cross-section here doesn't show that the real capture is slow."}, "known_error": "A random sample, of 69 levels of 25 defects, was repeated in HSE06 in a cell about twice as large, at one k-point. In gaps over 2 eV the levels moved by 0.3% of the gap on average, the relaxation energies by 1.5% of their mean and the barriers by 5% of theirs. In narrower gaps those were 1.3%, 7% and 27%, the last mostly in a few cases. Cross-sections typically moved under twofold, but at worst by over 10⁵ (in Ge). By the later, fuller set of those repeats, about one in nine distances between the minima, and one in seven Huang–Rhys factors, moved by 10% or more. Searching 26 crossings in all coordinates changed their barriers by about 20% of their mean, and lowered 5 by over 0.1 eV. In a small cell, VASP's HSE06 repeated 172 sums of the two relaxation energies to 0.3% of their mean in the wider gaps, and to 0.5% in the narrower. In one more it ended in another electronic state, and was 55% higher. A barrier that rests on an extended curve is rough. Searching 61 defects again, with three times the random moves, found a lower state at 7 of their 183 stable charges (4%).", "definitions": "Q is the mass-weighted distance along the straight line from the higher charge's minimum (x = 0) to the lower's (x = 1). A charge's relaxation energy is its energy at the other's structure above its own minimum. Its phonon energy is from the cell's curvature along Q about that minimum, and its Huang–Rhys factor counts the phonons in its relaxation. A barrier on the curves is the least classical energy at which the two states meet, with the carrier at its band's edge. Tunnelling or a crossing off the line can make a real activation energy far lower, and a repulsive centre's field adds to it. Marcus's is (released − λ)²/4λ, for the mean relaxation energy λ, where the two are within twofold. A capture is inverted if it releases more than the final charge's relaxation energy. Light's energies are vertical ones, between the level and that band's edge. They're given where they lie in the gap and both charges keep the carrier on the defect, and don't show that it glows. A width is at half height, for a Gaussian. It takes one vibration along the line for all those in the cell, and so is narrower than they would give wherever soft and stiff ones both take part. A cross-section is for direct capture by many phonons alone, into one final structure, and is the coefficient over √(3kT/m), with the density-of-states mass. It leaves out capture through excited or hydrogen-like states, other vibrations, Auger capture and light, so a real one can be far larger. The carrier is taken to be in its band, though many oxides trap holes by themselves. A host's atom between the sites, with an empty site beside it, has sometimes just swung aside by about 1 Å, with its bonds whole. A small v is a vacancy.", "notes_with_values_in_HSE06_unless_they_name_another_method": ["Some of these results are doubtful; see the notes after them."], "band_gap_eV": {"HSE06": 5.29, "DD-r²SCAN": 5.59, "HISS": 6.02, "r²SCAN": 4.36}, "level_above_valence_band_eV": {"HSE06": 0.16, "DD-r²SCAN": 0.28, "HISS": 0.35, "r²SCAN": -0.07}, "distance_between_the_minima_u½Å": {"HSE06": 0.74, "DD-r²SCAN": 0.79, "HISS": 0.99, "r²SCAN": 0.21}, "longest_move_of_an_atom_Å": {"HSE06": 0.13, "DD-r²SCAN": 0.14, "HISS": 0.17, "r²SCAN": 0.03}, "states": [{"charge": 1, "net_spin_μB": 1, "structure_in_HSE06": "One Mg lies between the sites, with 9 C at 1.83 to 2.13 Å and 1 Si at 2.25 Å. One Si lies 0.36 Å from a 4-fold site of C, with 5 C at 1.79 to 2.31 Å and 1 Mg at 2.25 Å. A 4-fold site of C is empty, 1.07 Å from the Mg and 1.19 Å from the Si. Those two atoms are 2.25 Å apart.", "relaxation_is_a_rough_one_from_an_extended_curve_in": "r²SCAN", "relaxation_energy_eV": {"HSE06": 0.15, "DD-r²SCAN": 0.17, "HISS": 0.29, "r²SCAN": 0.04}, "phonon_energy_meV": {"HSE06": 53, "DD-r²SCAN": 53, "HISS": 57, "r²SCAN": 89}, "Huang_Rhys_factor": {"HSE06": 2.9, "DD-r²SCAN": 3.2, "HISS": 5.0, "r²SCAN": 0.45}}, {"charge": 0, "net_spin_μB": 0, "structure_in_HSE06": "One Mg lies between the sites, with 9 C at 1.82 to 2.11 Å and 1 Si at 2.20 Å. One Si lies 0.43 Å from a 4-fold site of C, with 6 C at 1.83 to 2.27 Å and 1 Mg at 2.20 Å. A 4-fold site of C is empty, 1.09 Å from the Mg and 1.11 Å from the Si. Those two atoms are 2.20 Å apart.", "relaxation_energy_eV": {"HSE06": 0.3, "DD-r²SCAN": 0.34, "HISS": 0.49, "r²SCAN": 0.05}, "phonon_energy_meV": {"HSE06": 71, "DD-r²SCAN": 71, "HISS": 68, "r²SCAN": 97}, "Huang_Rhys_factor": {"HSE06": 4.3, "DD-r²SCAN": 4.8, "HISS": 7.2, "r²SCAN": 0.48}}], "electron_capture": {"reaction": "Mg_C–Si_C(+1) + e⁻ → Mg_C–Si_C(0)", "centre": "attractive", "energy_released_eV": {"HSE06": 5.13, "DD-r²SCAN": 5.31, "HISS": 5.67, "r²SCAN": 4.43}, "barrier_rests_on_an_extended_curve_in": "HSE06 and DD-r²SCAN", "barrier_on_the_curves_eV": {"HSE06": "over 2.5", "DD-r²SCAN": "over 2.5", "HISS": "over 2.5", "r²SCAN": "over 2.5"}, "Marcus's_barrier_eV": {"HSE06": "over 2.5", "HISS": "over 2.5", "r²SCAN": "over 2.5"}, "emitted_light_eV": {"HSE06": 4.83, "DD-r²SCAN": 4.97, "HISS": 5.18}, "its_width_at_0_K_eV": {"HSE06": 0.37, "DD-r²SCAN": 0.39, "HISS": 0.42}, "absorbed_light_that_frees_the_carrier_eV": {"HSE06": 5.29, "DD-r²SCAN": 5.48, "HISS": 5.95}, "doubts_on_the_cross_section": "In HSE06 the capture releases over three times its relaxation energy, where one vibration gives far too little, and other routes usually take over. An attractive centre often captures much faster through its hydrogen-like states.", "direct_multiphonon_cross_section_at_300_K_cm²": {"HSE06": "under 1e-24", "DD-r²SCAN": "under 1e-24", "HISS": "under 1e-24", "r²SCAN": "under 1e-24"}, "in_HSE06": {"coupling_eV_per_u½Å": 0.1, "coupling_taken_at": "Mg_C–Si_C(0)", "Sommerfeld_factor_at_300_K": 17.0}}, "hole_capture": {"reaction": "Mg_C–Si_C(0) + h⁺ → Mg_C–Si_C(+1)", "centre": "neutral", "energy_released_eV": {"HSE06": 0.16, "DD-r²SCAN": 0.28, "HISS": 0.35, "r²SCAN": -0.07}, "barrier_rests_on_an_extended_curve_in": "HSE06, DD-r²SCAN and HISS", "barrier_on_the_curves_eV": {"HSE06": 0.0, "DD-r²SCAN": 0.04, "HISS": 0.01, "r²SCAN": 0.07}, "Marcus's_barrier_eV": {"HSE06": 0.0, "HISS": 0.0, "r²SCAN": 0.07}, "emitted_light_eV": {"DD-r²SCAN": 0.11, "HISS": 0.07}, "absorbed_light_that_frees_the_carrier_eV": {"HSE06": 0.46, "DD-r²SCAN": 0.62, "HISS": 0.84}, "doubts_on_the_cross_section": "A value over 7.0e-14 cm² passes what s-wave scattering allows at 300 K, so it only shows that the capture is very fast.", "direct_multiphonon_cross_section_at_300_K_cm²": {"HSE06": 1.1e-13, "DD-r²SCAN": 8.4e-14, "HISS": 1.5e-13, "r²SCAN": 8e-16}, "its_range_among_the_hybrids_in_decades": 0.3, "in_HSE06": {"coupling_eV_per_u½Å": 0.24, "coupling_taken_at": "Mg_C–Si_C(+1)", "Sommerfeld_factor_at_300_K": 1.0, "coefficient_at_300_K_cm³_per_s": 1.6e-06, "cross_section_cm²": {"150 K": 1.6e-13, "450 K": 8.4e-14}, "its_activation_energy_near_300_K_eV": -0.02}}, "agreement_between_methods": {"the_level_lies": {"in the gap's lower half": "HSE06, DD-r²SCAN and HISS", "outside the gap": "r²SCAN"}, "the_lower_barrier_on_the_curves_is": {"the hole's": "HSE06, DD-r²SCAN, HISS and r²SCAN"}, "the_electron's_capture_is": {"inverted": "HSE06, DD-r²SCAN, HISS and r²SCAN"}, "the_hole's_capture_is": {"inverted": "HSE06, DD-r²SCAN and HISS", "not inverted": "r²SCAN"}, "range_of_λ_among_the_hybrids_as_percent_of_its_mean": 55}, "atoms_in_HSE06": {"orbital_that_takes_the_carrier": "By Löwdin's projections at x = 0.5 and one k-point, which can make like atoms differ, it has 31% on C6 (mostly p), 8% on C3 (mostly p), 6% on C2 (mostly p) and 6% on C1 (mostly p), and 14% on the half of the atoms that is furthest from the defect.", "bonds_and_near_distances_that_change_most_Å_from_+1_to_0": ["C9–C6 1.598 → 1.660", "Mg1–Si1 2.253 → 2.198", "C3–Si1 1.789 → 1.826", "C6–Mg1 1.853 → 1.822", "C10–C12 1.540 → 1.513", "C11–C13 1.540 → 1.513"], "columns": "atom | place at x = 0, in Å from the defect's middle | move to x = 1, in Å | moments at x = 0 and 1, in μB", "nearest_atoms": ["Mg1 | 0.61 -0.65 0.65 | 0.03 -0.01 0.01 | 0.05 0.00", "Si1 | -0.63 0.68 -0.68 | 0.01 -0.06 0.06 | 0.02 0.00", "C1 | 0.93 1.12 0.96 | 0.01 0.00 -0.01 | 0.04 0.00", "C2 | 0.93 -0.96 -1.12 | 0.01 0.01 0.00 | 0.04 0.00", "C3 | 0.15 1.82 -1.82 | -0.01 -0.03 0.03 | 0.04 0.00", "C4 | -1.80 -0.15 -1.80 | 0.00 0.00 0.01 | 0.01 0.00", "C5 | -1.80 1.80 0.15 | 0.00 -0.01 0.00 | 0.01 0.00", "C6 | -1.15 -1.04 1.04 | 0.02 0.09 -0.09 | 0.32 0.00", "C7 | 1.84 0.06 1.86 | 0.01 0.01 0.00 | 0.00 0.00", "C8 | 1.84 -1.86 -0.06 | 0.01 0.00 -0.01 | 0.00 0.00", "C9 | -0.07 -1.87 1.87 | -0.01 0.01 -0.01 | 0.02 0.00", "C10 | -1.83 -0.02 1.85 | -0.02 -0.01 0.00 | 0.04 0.00", "C11 | -1.83 -1.85 0.02 | -0.02 0.00 0.01 | 0.04 0.00", "C12 | -2.70 -0.93 2.74 | 0.00 0.01 -0.01 | 0.04 0.00", "C13 | -2.70 -2.74 0.93 | 0.00 0.01 -0.01 | 0.04 0.00"]}, "curves_in_HSE06": {"columns": "x | Q in u½Å | the cell's energy in eV above its own minimum, of Mg_C–Si_C(+1) | of Mg_C–Si_C(0). Brackets mark a point that the curve leaves out, as one charge's electrons are changing their state there or before it, and a dash one that wasn't obtained.", "points": ["-3.25 | -2.40 | 2.606 | (4.695)", "-2.44 | -1.80 | 1.410 | 3.159", "-1.67 | -1.23 | 0.624 | 1.957", "-0.91 | -0.67 | 0.173 | 1.043", "0.00 | 0.00 | 0.000 | 0.301", "0.25 | 0.18 | 0.011 | 0.172", "0.50 | 0.37 | 0.041 | 0.078", "0.75 | 0.55 | 0.089 | 0.020", "1.00 | 0.74 | 0.153 | 0.000", "1.67 | 1.23 | (0.312) | 0.154", "2.30 | 1.70 | – | 0.630", "2.88 | 2.13 | – | 1.439", "3.44 | 2.54 | – | 2.654"]}, "host_crystal": {"primitive_cell_Å": ["0.0000 1.7799 -1.7799", "-1.7799 -1.7799 0.0000", "0.0000 1.7799 1.7799"], "supercell_matrix": [[-3, 0, 3], [-3, 0, -3], [-3, -6, -3]], "nearest_image_Å": 10.7, "means_over_directions_in_r²SCAN": {"optical_permittivity": 5.78, "static_permittivity": 5.78}, "masses_of_one_band_and_valley_in_HSE06": {"electron": {"density_of_states": 0.48, "harmonic_mean": 0.37}, "hole": {"density_of_states": 0.61, "harmonic_mean": 0.33}}}, "notes_on_the_results": {"notes_with_values_in_HSE06_unless_they_name_another_method": ["In Mg_C–Si_C(+1), Mg has left its site.", "In Mg_C–Si_C(0), Mg has left its site.", "In r²SCAN the level lies outside the gap, so one of the two charges would give up its carrier to a band.", "In r²SCAN part of the carrier's orbital lies far from the defect's middle, so its values may depend on the cell's size."]}, "run_times": ["HSE06 relaxation and search for lower electronic states in our DFT code, 3 runs (216 atoms): 20 to 39 s each on one H100.", "HSE06 in our DFT code: both charges' relaxations, the points of both curves, and the searches for lower electronic states (216 atoms): 194 s on one H100.", "HSE06 relaxation of the perfect supercell, and band edges in the primitive cell, in our DFT code (216 atoms): 9 s on one H200.", "HSE06 electron–phonon couplings with the band edges in our DFT code (216 atoms): 120 s on one H100.", "DD-r²SCAN in our DFT code: both charges' relaxations, the points of both curves, and the searches for lower electronic states (216 atoms): 301 s on one H100.", "DD-r²SCAN relaxation of the perfect supercell, and band edges in the primitive cell, in our DFT code (216 atoms): 15 s on one H200.", "HISS in our DFT code: both charges' relaxations, the points of both curves, and the searches for lower electronic states (216 atoms): 249 s on one H100.", "HISS relaxation of the perfect supercell, and band edges in the primitive cell, in our DFT code (216 atoms): 27 s on one H200.", "r²SCAN in our DFT code: both charges' relaxations, the points of both curves, and the searches for lower electronic states (216 atoms): 869 s on 32 vCPUs (AMD EPYC 9755).", "r²SCAN relaxation of the perfect supercell, and band edges in the primitive cell, in our DFT code (216 atoms): 27 s on 32 vCPUs (Intel Xeon)."]}